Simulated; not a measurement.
{"formula": "SrLa2Sn2", "space_group": "P4/mbm", "property": "Mössbauer parameters", "of": {"nucleus": "119Sn"}, "method": {"name": "r²SCAN", "program": "dft", "known_error": "In our tests its isomer shifts missed 27 measured ones by 0.12 mm/s on average, and its splittings were typically a quarter off, and too large for tin(II)."}, "notes": ["The parameters are for atoms at rest. Velocities are for the γ ray of 23.87 keV. The splitting has the sign of eQVzz, for the excited level's tabulated quadrupole moment Q of −132 mb (Stone, IAEA, INDC(NDS)-0833, 2021).", "The isomer shift is against CaSnO₃ or SnO₂, from the density at the nucleus by a straight line that is fitted to the measured shifts of 27 sites. How well it ranks similar crystals hasn't been tested.", "Spin–orbit coupling is left out, which can move the gradients at and beside Sn. In our tests it moved some heavy elements' by next to nothing, and Bi's in Bi₂Se₃ by over half."], "structure": {"cell": {"a": 8.503, "c": 4.755}, "sites": [["Sr", "2a", 0, 0, 0], ["La", "4h", 0.1752, 0.6752, 0.5], ["Sn", "4g", 0.3799, 0.8799, 0]], "relaxed_in": "r²SCAN", "starting_structure": "a guess, made by putting other elements into a known structure and scaling its cell"}, "values": {"sites": {"Sn": {"isomer_shift_mm_per_s": 1.87, "quadrupole_splitting_mm_per_s": -1.46, "Vzz_1e21_V_per_m2": 17.6, "asymmetry": 0.03, "Vzz_axis": "at right angles to c (towards a neighbouring Sn)"}}}, "ground_state": {"method": "r²SCAN", "program": "dft", "energy_above_hull_meV_per_atom": 64, "magnetic_order": "none"}, "notes_on_the_results": {"notes": ["By Löwdin's projections, Sn's valence shell holds 1.35 s and 3.12 p electrons, of which the p orbital along the axis of Vzz holds 0.85 electrons, and the two across it 1.13 each on average. These counts move charge from anions to cations, so they compare only between sites with like neighbours, and to about 0.03 electron. In our tests such counts followed large changes of a gradient, but not always those of about 10%. In a few test crystals an s electron was worth about +3.6 mm/s of shift, and a p electron −0.4."]}, "run_times": {"this_property": ["r²SCAN single point with electric field gradients, 2 runs (10 atoms): 12 s (576 k-points) and 21 s (1,152 k-points) on 16 vCPUs (AMD EPYC).", "r²SCAN single point (10 atoms, 252 k-points): 36 s on 4 vCPUs (AMD EPYC).", "Together these used 11 vCPU-minutes."]}}